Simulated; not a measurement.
{"formula": "CdUTiO6", "space_group": "P-31c", "property": "Bader charges", "method": {"name": "r²SCAN, with Bader's analysis of the density", "program": "our DFT code", "known_error": "In our tests on over 100 crystals, our DFT code's and VASP's mean charges of an element differed by 0.01 e in the median, and by about 0.3 e at most, in perchlorates, where our DFT code's match a calculation with all the electrons."}, "notes": ["A Bader charge is not an oxidation state: in a salt it's usually smaller, and in an alloy it also counts how the atoms share the space.", "Our own script averages the atoms' charges, and gives any maximum of the density on a bond between two like atoms of a non-metal or metalloid to those atoms.", "The values leave out spin–orbit coupling.", "The remaining notes are on the crystal's structure and ground state.", "Where empty 5f levels set the gap, that in r²SCAN can be far narrower than a hybrid functional's, and we haven't tested it against measurement.", "With spin–orbit coupling a gap in r²SCAN is usually too narrow, so it needn't be nearer the real one than the gap without."], "structure": {"cell": {"a": 5.412, "c": 9.313}, "sites": [["Cd", "2b", 0, 0, 0], ["U", "2c", "1/3", "2/3", 0.25], ["Ti", "2d", "2/3", "1/3", 0.25], ["O", "12i", 0.0155, 0.3691, 0.6385]], "relaxed_in": "r²SCAN", "starting_structure": "a calculated one from the Alexandria database"}, "values": {"mean_charges_e": {"Cd": 1.43, "U": 2.98, "Ti": 2.31, "O": -1.12}, "mean_basin_volumes_Å3": {"Cd": 14.9, "U": 14.4, "Ti": 6.9, "O": 13.6}}, "ground_state": {"method": "r²SCAN", "program": "our DFT code", "energy_above_hull_meV_per_atom": 43, "magnetic_order": "none"}, "run_times": {"this_property": ["Our DFT code, r²SCAN single point with Bader charges (18 atoms, 196 k-points): 50 s on 4 vCPUs (Intel Xeon)."]}}